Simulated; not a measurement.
{"formula": "Fe4Co8AlSi3", "space_group": "R-3m", "property": "electric field gradients and quadrupole couplings", "method": {"name": "r²SCAN", "program": "dft", "known_error": "In our tests on 74 crystals, none a known magnet or with a U, 83 quadrupole couplings lay typically 10% from the measured ones, but small ones can be far off, and in four salts with nearly degenerate d orbitals Fe's Mössbauer splittings were mostly 1.6 to 3 times too large."}, "notes": ["The gradients are for atoms at rest. Vzz is the tensor's principal value of largest size. A coupling is the size of eQVzz/h, for the isotope's tabulated quadrupole moment Q (Stone, IAEA, INDC(NDS)-0833, 2021). A site's number counts its element's sites in the structure's order.", "The gradients are those of the magnetic state, whose order, uneven filling of the orbitals or slight distortion can give a site a gradient or an asymmetry that the structure's symmetry forbids. Where it makes a site's atoms differ, the largest is given. An NQR line leaves out the hyperfine field of that order, which would split it.", "The remaining notes are on the crystal's structure and ground state.", "r²SCAN can give a metal moments that are too large, or that the real one lacks, and can choose the wrong order."], "values": {"sites": {"Fe1": {"Vzz_1e21_V_per_m2": -0.55, "asymmetry": 0.0}, "Fe2": {"Vzz_1e21_V_per_m2": 0.61, "asymmetry": 0.0}, "Co1": {"Vzz_1e21_V_per_m2": -0.29, "asymmetry": 0.0, "isotope": "59Co", "quadrupole_coupling_size_MHz": 2.98, "highest_NQR_line_MHz": 0.638}, "Co2": {"Vzz_1e21_V_per_m2": -0.24, "asymmetry": 0.0, "isotope": "59Co", "quadrupole_coupling_size_MHz": 2.42, "highest_NQR_line_MHz": 0.518}, "Co3": {"Vzz_1e21_V_per_m2": 0.7, "asymmetry": 0.0, "isotope": "59Co", "quadrupole_coupling_size_MHz": 7.08, "highest_NQR_line_MHz": 1.52}, "Co4": {"Vzz_1e21_V_per_m2": -0.18, "asymmetry": 0.0, "isotope": "59Co", "quadrupole_coupling_size_MHz": 1.8, "highest_NQR_line_MHz": 0.385}, "Al": {"Vzz_1e21_V_per_m2": 0.26, "asymmetry": 0.0, "Vzz_axis": "along c (towards a neighbouring Co)", "isotope": "27Al", "quadrupole_coupling_size_MHz": 0.917, "highest_NQR_line_MHz": 0.275}, "Si1": {"Vzz_1e21_V_per_m2": -0.26, "asymmetry": 0.0}, "Si2": {"Vzz_1e21_V_per_m2": -0.19, "asymmetry": 0.0}}}, "structure": {"cell": {"a": 3.97, "c": 38.879}, "sites": [["Fe", "6c", 0, 0, 0.1253], ["Fe", "6c", 0, 0, 0.375], ["Co", "6c", 0, 0, 0.0641], ["Co", "6c", 0, 0, 0.1875], ["Co", "6c", 0, 0, 0.3113], ["Co", "6c", 0, 0, 0.438], ["Al", "3a", 0, 0, 0], ["Si", "3b", 0, 0, 0.5], ["Si", "6c", 0, 0, 0.2499]], "relaxed_in": "r²SCAN", "starting_structure": "a guess, made by putting other elements into another crystal's structure, and relaxing or resizing it with learned potentials"}, "ground_state": {"method": "r²SCAN", "program": "dft", "energy_above_hull_meV_per_atom": 0, "magnetic_order": "ferromagnetic"}, "notes_on_the_results": {"notes": ["By Löwdin's projections, Al's p orbital along the axis of Vzz holds 0.97 electrons, and the two across it 0.96 each on average. These counts move charge from anions to cations, so they compare only between sites with like neighbours, and to about 0.03 electron. In our tests an imbalance of under 0.2 electron followed the gradient poorly.", "At Fe1, Fe2, Co1, Co2, Co3, Co4, Si1 and Si2, a coarser mesh of k-points may change the gradient by up to a quarter, or by 0.04 × 10²¹ V/m² where it is small."]}, "run_times": {"this_property": ["r²SCAN single point with electric field gradients, 2 runs (16 atoms, spin-polarised): 39 s (675 k-points) and 50 s (1,024 k-points) on 16 vCPUs (AMD EPYC).", "r²SCAN single point (16 atoms, 1,352 k-points, spin-polarised): 86 s on 16 vCPUs (AMD EPYC).", "Together these used 47 vCPU-minutes."]}}